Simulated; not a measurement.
{"formula": "SrAgAs", "space_group": "P6_3/mmc", "property": "dielectric response", "method": {"name": "r²SCAN perturbation theory, at 0 K", "program": "dft", "known_error": "In our tests against measurements, in r²SCAN, electronic permittivities were typically 5% off (81 crystals)."}, "caution": "Some of these results are doubtful; see the notes after them.", "values": {"static_permittivity": null, "electronic_permittivity": null, "ionic_permittivity": null, "refractive_index": null, "principal_refractive_indices": null, "birefringence": null, "reflectance_below_the_gap": null, "electronic_polarisability_Å3_per_formula_unit": null, "static_permittivity_tensor": null, "electronic_permittivity_tensor": null, "born_charges_e": null, "infrared_active_frequencies_cm-1": null, "permittivity_that_each_adds": null, "other_optical_frequencies_cm-1": null, "highest_polar_longitudinal_frequency_cm-1": null}, "structure": {"cell": {"a": 4.537, "c": 8.379}, "sites": [["Sr", "2a", 0, 0, 0], ["Ag", "2c", "1/3", "2/3", 0.25], ["As", "2d", "1/3", "2/3", 0.75]], "relaxed_in": "r²SCAN", "starting_structure": "a measured one from the Crystallography Open Database"}, "ground_state": {"method": "r²SCAN", "program": "dft", "energy_above_hull_meV_per_atom": 0, "magnetic_order": "none"}, "notes_on_the_results": {"notes": ["The k-mesh may be coarse for the vibrations. It wasn't refined further, since a small error in their forces would change the static permittivity by under 4%.", "The numbers that follow are only as calculated, and are too unsure to count as results. In r²SCAN the least direct gap is only 0.10 eV, which is too small for us to rely on the response to a field.", "Electronic permittivity ε∞, with the ions held: 19.86 in the plane of a and b and 8.72 along c, with a mean of 16.15. Well below the gap and above the vibrations, the mean gives a refractive index of 4.018, and the birefringence is 1.503, with the lower index for a field along c. The least direct gap is only 0.10 eV in r²SCAN, whose gaps are usually too narrow, so the electronic permittivity and the figures that follow from it may be too large. In our tests r²SCAN's ε∞ was 7% above measurement in GaAs, but 29% in Cu₂O, whose band edge has d states.", "Born charges in e, as means over directions: Sr +2.47 (principal values +2.33, +2.33 and +2.76), Ag +0.90 (principal values +0.04, +1.33 and +1.33), As −3.37 (principal values −3.66, −3.66 and −2.80).", "Static permittivity, with the ions free and the cell held: 27.9 in the plane of a and b and 27.7 along c, with a mean of 27.9. Of the 11.7 that the ions add to the mean permittivity, 4.40 comes from the vibration at 59 cm⁻¹ (kinetic energy 61% As and 39% Ag), 2.94 from that at 170 cm⁻¹ (65% As and 34% Ag) and 2.45 from that at 107 cm⁻¹ (67% Sr and 26% Ag). The polar vibrations' mean frequency, weighted by what each adds and taken over inverse squares, is 83 cm⁻¹.", "Optical vibrations at Γ, without the longitudinal shift, in cm⁻¹: 59*, 66 (×2), 74, 88 (×2), 106, 107* (×2), 118*, 159, 170* (×2), 176 (×2). Those marked * are infrared-active. The lowest optical vibration's kinetic energy is 61% As and 39% Ag, and the highest one's 67% As and 33% Ag. With the field that a long polar wave brings, the highest frequency in any direction is 189 cm⁻¹, and that vibration's kinetic energy is 70% As and 24% Ag.", "The remaining notes are on the crystal's structure and ground state.", "Learned potentials relaxed some other structures of this formula and put them higher, and DFT didn't calculate them, so one may still be lower.", "In r²SCAN, a gap as narrow as this crystal's is often half the real one, or less."]}, "run_times": {"this_property": ["r²SCAN DFPT Γ-point phonons, permittivity and Born charges with their ground state (6 atoms, 320 k-points, 980-point k-mesh for the density and further k-points of its own for the field's response): 67 s on 16 vCPUs (AMD EPYC)."]}}